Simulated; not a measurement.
{"formula": "La(CN2)Cl", "space_group": "P2_1/m", "property": "point defect", "of": {"defect": "S on N's site", "site": ["N", "2e", 0.1225, 0.25, 0.881]}, "method": {"name": "HSE06 supercell at one k-point, with the atoms held where r²SCAN left them after a search in PBEsol, and corrected for its size", "program": "VASP 6.6.1, with our DFT code for the band gap and the permittivities, and pydefect 0.10.1 for the correction"}, "notes": ["Charges from +1 to −1 were calculated, in a supercell of 60 atoms whose images lie 9.7 Å apart. There, at one mean-value k-point, away from Γ, VASP relaxed eleven defect structures with PBEsol, and then, with r²SCAN, the best at each charge that the defect held. A relaxation stops, often at its first step in the second functional, once it is predicted to gain under 4 meV more in the first or 8 meV in the second, and that gain is counted. One that runs out of steps may have up to 50 meV left. The size correction (after Kumagai and Oba) uses a static permittivity of 11.7 to 17.7 by axis. Of two sites it is on the one that is lowest at a charge of +1, by 0.20 eV in PBEsol. Its other charges were started only there, and on another site its levels may differ.", "Only the nearest neighbours are listed, so longer bonds may be left out.", "The remaining notes are on the crystal's structure and ground state.", "The gap in r²SCAN is typically 20 to 30% too narrow, by our tests."], "caution": "Some of these results are doubtful; see the notes after them.", "values": {"host_band_gap_eV": 4.66, "stable_charges": [1, -1], "transition_levels": [{"charges": "+1/-1", "above_valence_band_eV": 3.07, "below_conduction_band_eV": 1.6}]}, "structure": {"cell": {"a": 5.338, "b": 4.035, "c": 7.589, "beta": 100.43}, "sites": [["La", "2e", 0.1781, 0.25, 0.236], ["C", "2e", 0.3466, 0.25, 0.8588], ["N", "2e", 0.1225, 0.25, 0.881], ["N", "2e", 0.5676, 0.25, 0.841], ["Cl", "2e", 0.7445, 0.25, 0.4567]], "relaxed_in": "r²SCAN", "starting_structure": "a measured one from the Crystallography Open Database"}, "ground_state": {"method": "r²SCAN", "program": "our DFT code", "energy_above_hull_meV_per_atom": 0, "magnetic_order": "none"}, "notes_on_the_results": {"notes": ["VASP then ran HSE06 on three of the defect's structures and on the perfect cell, with the atoms held. Those are the states that were stable in r²SCAN or might become so, and the hybrid hasn't tested any other charge. The valence-band top is the perfect cell's highest level, moved by r²SCAN's step from its k-point to the true top, and the gap of 4.7 eV is HSE06's by our DFT code.", "As the Fermi level rises through the gap, the defect's charge goes from +1 to −1. (+1/−1) lies 3.07 eV above the valence-band top and 1.60 eV below the conduction-band bottom. It takes more than one electron at once (negative U), and there the charge 0 lies 0.17 eV higher.", "Counting from the valence-band top, the study from r²SCAN's energies, in the same gap, has (+1/−1) at 2.99 eV.", "At a charge of +1, it has 1 C at 1.60 Å, where N had 1 C at 1.24 Å. At a charge of −1, it has 1 C at 1.84 Å, where N had 1 C at 1.24 Å, and one C atom has moved 0.9 Å away from the defect's site.", "Much of the conduction-band bottom lies on La, whose 4f levels r²SCAN misplaces, so the defect's levels are less sure than usual.", "HSE06 often makes so wide a gap too narrow, by a few tenths of an eV or, in the widest, by over 2 eV, so levels may lie further from one edge or both than is given, and one just inside the true gap may be missed."], "on_the_method": {"known_error": "Twenty donors' levels were 0.13 eV from measured ones on average, but the eight deeper than 0.1 eV were 0.3 off and the worst 1.2."}}, "run_times": {"this_property": ["Our DFT code, r²SCAN single point (10 atoms, 60 k-points): 7 s on 4 vCPUs (Intel Xeon 6975P-C).", "Our DFT code, HSE06 single point with band energies (10 atoms, 36 k-points, bands at 3 k-points): 48 s on 16 vCPUs (Intel Xeon).", "Our DFT code, r²SCAN single point with band energies (10 atoms, 120 k-points, bands at 4 k-points): 4 s on 4 vCPUs (AMD EPYC).", "Our DFT code, r²SCAN DFPT Γ-point phonons, permittivity and Born charges with their ground state (10 atoms, 60 k-points, further k-points of its own for the field's response): 21 s on 16 vCPUs (AMD EPYC).", "pydefect, finite-size charge corrections, 13 runs: 2 to 4 s each on 4 vCPUs, summing to 32 s.", "Its runs, timed or not, include those on the perfect crystal, and the semilocal search for the defect's structures."]}}